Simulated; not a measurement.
{"formula": "Ca2CrTiO6", "space_group": "P2_1/c", "property": "electric field gradients and quadrupole couplings", "method": {"name": "r²SCAN+U (U = 1 eV on Cr and 1.4 eV on Ti)", "program": "dft", "known_error": "In our tests on 74 crystals, none a known magnet or with a U, 83 quadrupole couplings lay typically 10% from the measured ones, but small ones can be far off, and in four salts with nearly degenerate d orbitals Fe's Mössbauer splittings were mostly 1.6 to 3 times too large."}, "notes": ["The gradients are for atoms at rest. Vzz is the tensor's principal value of largest size. A coupling is the size of eQVzz/h, for the isotope's tabulated quadrupole moment Q (Stone, IAEA, INDC(NDS)-0833, 2021). A site's number counts its element's sites in the structure's order.", "The gradients are those of the magnetic state, whose order, uneven filling of the orbitals or slight distortion can give a site a gradient or an asymmetry that the structure's symmetry forbids. Where it makes a site's atoms differ, the largest is given. An NQR line leaves out the hyperfine field of that order, which would split it.", "The remaining notes are on the crystal's structure and ground state.", "r²SCAN+U can choose the wrong magnetic order, or give one to a crystal that really has none."], "caution": "Some of these results are doubtful; see the notes after them.", "values": {"sites": {"Ca": {"Vzz_1e21_V_per_m2": -1.89, "asymmetry": 0.84, "isotope": "43Ca", "quadrupole_coupling_size_MHz": 1.86, "highest_NQR_line_MHz": 0.369}, "Cr": {"Vzz_1e21_V_per_m2": -7.84, "asymmetry": 0.08, "isotope": "53Cr", "quadrupole_coupling_size_MHz": 28.4, "highest_NQR_line_MHz": 14.2}, "Ti": {"Vzz_1e21_V_per_m2": -2.69, "asymmetry": 0.69, "Vzz_axis": "towards a neighbouring O", "isotope": "49Ti", "quadrupole_coupling_size_MHz": 16.1, "highest_NQR_line_MHz": 3.27}, "O1": {"Vzz_1e21_V_per_m2": 4.1, "asymmetry": 0.6, "isotope": "17O", "quadrupole_coupling_size_MHz": 2.54, "highest_NQR_line_MHz": 0.718}, "O2": {"Vzz_1e21_V_per_m2": 4.49, "asymmetry": 0.43, "isotope": "17O", "quadrupole_coupling_size_MHz": 2.78, "highest_NQR_line_MHz": 0.807}, "O3": {"Vzz_1e21_V_per_m2": 4.51, "asymmetry": 0.94, "isotope": "17O", "quadrupole_coupling_size_MHz": 2.79, "highest_NQR_line_MHz": 0.746}}}, "structure": {"cell": {"a": 5.324, "b": 5.418, "c": 9.209, "beta": 125.38}, "sites": [["Ca", "4e", 0.2577, 0.0403, 0.7494], ["Cr", "2a", 0, 0, 0], ["Ti", "2d", 0.5, 0, 0.5], ["O", "4e", 0.1729, 0.0159, 0.2452], ["O", "4e", 0.2527, 0.7109, 0.0392], ["O", "4e", 0.3202, 0.2075, 0.0372]], "relaxed_in": "r²SCAN+U (U = 1 eV on Cr and 1.4 eV on Ti)", "starting_structure": "a calculated one from the Alexandria database"}, "ground_state": {"method": "r²SCAN+U", "program": "dft", "energy_above_hull_meV_per_atom": 23, "magnetic_order": "ferromagnetic"}, "notes_on_the_results": {"notes": ["Where the asymmetry is near 1, Vzz's sign and axis say little.", "The remaining notes are on the crystal's structure and ground state.", "The electrons with a U may settle in several states, and this is the lowest that a search found in this cell.", "In our tests on oxides of tetravalent or pentavalent Cr, so narrow a gap in r²SCAN with a U was typically a quarter of HSE06's. So it may be several times too narrow, though the only one that we could set against measurement was too wide."]}, "run_times": {"this_property": ["r²SCAN+U single point with electric field gradients (20 atoms, 192 k-points, spin-polarised): 45 s on 16 vCPUs (AMD EPYC)."]}}